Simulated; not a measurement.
{"formula": "La3AsN", "space_group": "C2/m", "property": "orbital make-up of the electronic states", "method": {"name": "r²SCAN+rVV10, with Löwdin's projections of the states", "program": "our DFT code", "known_error": "In our tests on 61 crystals, our DFT code and VASP agreed within 0.05 eV on a centre and 1 point on a share nine times in ten, but another choice of orbitals often changes a share by 10 to 60% of itself, and typically moves a centre by 0.1 eV, or by 0.3 for an early metal's d and 0.7 for a metal's p."}, "notes": ["Our DFT code projects the states on free atoms' orbitals, made orthogonal by Löwdin's method, and our own script averages over energy, so counts and shares are approximate.", "A shell's centre is the mean energy of the middle 80% of its filled states, over all its element's atoms, and its marks are the means around their 10% and 90% points. Its count includes its share of the bonds, so a formally empty shell has one too.", "What a shell has below the lowest energy that is counted, as in the 2s bands of N, O and F, is left out, so its count can be short.", "Energies are from the Fermi level, and states are counted down to −12 eV, or −17 for As 4s. A shell may have gaps between its marks, so its centre is a mean and needn't be a level. Weight in a distant band can pull a mark far out, and the centre too.", "Densities of states are of both spins, and are converged to about 5%, except beside narrow peaks and in dips. Those at the Fermi level are averaged over about 0.1 eV, so beside a steep edge they take in its tail.", "The rest of the states lies in shells that aren't named, such as most elements' outer s, or in no orbital, as between the atoms. Most metals' empty p shells aren't projected on, so their neighbours' counts and shares take in part of that weight.", "The d shell of La is wide enough to take in part of the neighbours' states, so its weight in the filled states and at the Fermi level can be too high.", "The f shell of La is empty in the free atom, so its count is mixed in from other states, and its weight in the filled states and at the Fermi level depends much on the projection.", "The remaining notes are on the crystal's structure and ground state.", "r²SCAN+rVV10 can give a metal moments that are too large, or that the real one lacks, and can choose the wrong order."], "values": {"filled_shells": {"La 5d": {"electrons_per_atom": 1.9, "centre_eV": -2.26, "lower_mark_eV": -4.8, "upper_mark_eV": -0.4}, "La 4f": {"electrons_per_atom": 0.2, "centre_eV": -2.17, "lower_mark_eV": -3.6, "upper_mark_eV": -0.4}, "As 4s": {"electrons_per_atom": 1.5, "centre_eV": -10.6, "lower_mark_eV": -10.7, "upper_mark_eV": -10.4}, "As 4p": {"electrons_per_atom": 3.7, "centre_eV": -2.7, "lower_mark_eV": -3.7, "upper_mark_eV": -1.8}, "N 2p": {"electrons_per_atom": 3.8, "centre_eV": -3.17, "lower_mark_eV": -3.8, "upper_mark_eV": -2.3}}, "states_at_the_fermi_level_per_eV_per_atom": 0.46, "mean_states_per_eV_per_atom_in_ranges_from_the_fermi_level": {"−1.5 to 0 eV": 0.4, "−0.3 to 0 eV": 0.45, "0 to 0.3 eV": 0.5, "0 to 1.5 eV": 1.05}, "shares_at_the_fermi_level_percent": {"La 5d": 76, "La 4f": 7, "As 4p": 3, "N 2p": 2, "the rest": 12}, "states_at_the_fermi_level_per_eV_per_atom_of_its_element": {"La 5d": 0.58, "La 4f": 0.057, "As 4s": 0.006, "As 4p": 0.068, "N 2p": 0.045}}, "structure": {"cell": {"a": 16.217, "b": 4.116, "c": 8.387, "beta": 96.73}, "sites": [["La", "4i", 0.0402, 0, 0.3147], ["La", "4i", 0.1563, 0, 0.972], ["La", "4i", 0.3296, 0, 0.38], ["As", "4i", 0.3129, 0, 0.7561], ["N", "4i", 0.0899, 0, 0.5927]], "relaxed_in": "r²SCAN+rVV10", "starting_structure": "a calculated one from the Alexandria database"}, "ground_state": {"method": "r²SCAN+rVV10", "program": "our DFT code", "energy_above_hull_meV_per_atom": 104, "magnetic_order": "antiferromagnetic"}, "notes_on_the_results": {"notes": ["Within 1.5 eV of the Fermi level the density of states, per eV and atom and averaged over about 0.1 eV, is highest (2.25) at the upper end of that range. Within 1.5 eV of the Fermi level it is lowest (0.039) at −1.45 eV."]}, "run_times": {"this_property": ["Our DFT code, r²SCAN+rVV10 single point with density of states (20 atoms, 243 k-points, 1,156-point k-mesh for the density of states, spin-polarised): 6.8 min on 16 vCPUs (AMD EPYC).", "Our DFT code, r²SCAN+rVV10 single point with density of states (20 atoms, 243 k-points, 1,156-point k-mesh for the density of states, spin-polarised): 14 min on 32 vCPUs (Intel Xeon).", "Our DFT code, r²SCAN+rVV10 single point with density of states, with its SCF unconverged (20 atoms, 243 k-points, 1,156-point k-mesh for the density of states, spin-polarised): 3.9 min on 16 vCPUs (AMD EPYC).", "Together these used 10 vCPU-hours."]}}